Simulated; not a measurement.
{"formula": "K2SrP4O12", "space_group": "I-4", "property": "point defect", "of": {"defect": "interstitial H"}, "method": {"name": "HSE06 supercell at one k-point, with the atoms held where r²SCAN left them after a search in PBEsol, and corrected for its size", "program": "VASP 6.6.1, with our DFT code for the band gap and the permittivities, and pydefect 0.10.1 for the correction", "known_error": "Hydrogen's levels were 0.09 eV from measured ones on average in eight semiconductors, though in wide gaps it came out deep where a shallow state is also seen."}, "notes": ["Charges from +1 to −1 were calculated, in a supercell of 76 atoms whose images lie 10.5 Å apart. There, at one k-point, VASP relaxed eleven defect structures with PBEsol, and then, with r²SCAN, the best at each charge that the defect held. A relaxation stops, often at its first step in the second functional, once it is predicted to gain under 4 meV more in the first or 8 meV in the second, and that gain is counted. One that runs out of steps may have up to 50 meV left. The size correction (after Kumagai and Oba) uses a static permittivity of 5.5 to 6.1 by axis.", "Only a few of its possible places were calculated, so a lower one may have been missed. Only the nearest neighbours are listed, so longer bonds may be left out.", "The remaining notes are on the crystal's structure and ground state.", "The gap in r²SCAN is typically 20 to 30% too narrow, by our tests."], "caution": "Some of these results are doubtful; see the notes after them.", "structure": {"cell": {"a": 7.441, "c": 10.164}, "sites": [["K", "4e", 0, 0, 0.1737], ["Sr", "2c", 0, 0.5, 0.25], ["P", "8g", 0.1586, 0.2193, 0.5338], ["O", "8g", 0.0535, 0.8045, 0.5651], ["O", "8g", 0.1134, 0.6926, 0.0415], ["O", "8g", 0.1887, 0.7521, 0.3369]], "relaxed_in": "r²SCAN", "starting_structure": "a measured one from the Crystallography Open Database"}, "values": {"host_band_gap_eV": 7.64, "stable_charges": [1, -1], "transition_levels": [{"charges": "+1/-1", "above_valence_band_eV": 4.42, "below_conduction_band_eV": 3.22}]}, "ground_state": {"method": "r²SCAN", "program": "our DFT code", "energy_above_hull_meV_per_atom": 0, "magnetic_order": "none"}, "notes_on_the_results": {"notes": ["VASP then ran HSE06 on four of the defect's structures and on the perfect cell, with the atoms held. Those are the states that were stable in r²SCAN or might become so, and the hybrid hasn't tested any other charge. The valence-band top is the perfect cell's highest level, moved by r²SCAN's step from its k-point to the true top, and the gap of 7.6 eV is HSE06's by our DFT code.", "As the Fermi level rises through the gap, the defect's charge goes from +1 to −1. (+1/−1) lies 4.42 eV above the valence-band top and 3.22 eV below the conduction-band bottom. It takes more than one electron at once (negative U), and there the charge 0 lies 1.69 eV higher.", "Counting from the valence-band top, the study from r²SCAN's energies, in the same gap, has (+1/−1) at 4.31 eV.", "At a charge of +1, it has 1 O at 1.07 Å. At a charge of −1, it has 1 P at 1.40 Å, and one P atom has moved 1.1 Å towards it.", "HSE06 often makes so wide a gap too narrow, by a few tenths of an eV or, in the widest, by over 2 eV, so levels may lie further from one edge or both than is given, and one just inside the true gap may be missed."]}, "run_times": {"this_property": ["Our DFT code, r²SCAN single point (19 atoms, 45 k-points): 7 s on 4 vCPUs (Intel Xeon).", "Our DFT code, HSE06 single point with band energies (19 atoms, 16 k-points, bands at 1 k-point): 42 s on 16 vCPUs (Intel Xeon).", "Our DFT code, r²SCAN single point with band energies (19 atoms, 4×4×4 k-mesh, bands at 4 k-points): 13 s on 4 vCPUs (Intel Xeon).", "Our DFT code, r²SCAN DFPT Γ-point phonons, permittivity and Born charges with their ground state (19 atoms, 45 k-points): 7.2 min on 16 vCPUs (Intel Xeon).", "pydefect, finite-size charge corrections, 20 runs: 2 to 5 s each on 4 vCPUs, summing to 57 s.", "Its runs, timed or not, include those on the perfect crystal, and the semilocal search for the defect's structures."]}}